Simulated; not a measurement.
{"formula": "Ca6Al2O", "space_group": "C2/m", "property": "electric field gradients and quadrupole couplings", "method": {"name": "r²SCAN", "program": "dft", "known_error": "In our tests on 74 crystals, none a known magnet or with a U, 83 quadrupole couplings lay typically 10% from the measured ones, but small ones can be far off, and in four salts with nearly degenerate d orbitals Fe's Mössbauer splittings were mostly 1.6 to 3 times too large."}, "notes": ["The gradients are for atoms at rest. Vzz is the tensor's principal value of largest size. A coupling is the size of eQVzz/h, for the isotope's tabulated quadrupole moment Q (Stone, IAEA, INDC(NDS)-0833, 2021). A site's number counts its element's sites in the structure's order.", "The gradients are those of the magnetic state, whose order, uneven filling of the orbitals or slight distortion can give a site a gradient or an asymmetry that the structure's symmetry forbids. Where it makes a site's atoms differ, the largest is given. An NQR line leaves out the hyperfine field of that order, which would split it."], "caution": "Some of these results are doubtful; see the notes after them.", "values": {"sites": {"Ca1": {"Vzz_1e21_V_per_m2": -1.33, "asymmetry": 0.21, "isotope": "43Ca", "quadrupole_coupling_size_MHz": 1.31, "highest_NQR_line_MHz": 0.28}, "Ca2": {"Vzz_1e21_V_per_m2": 0.81, "asymmetry": 0.39, "isotope": "43Ca", "quadrupole_coupling_size_MHz": 0.803, "highest_NQR_line_MHz": 0.169}, "Al": {"Vzz_1e21_V_per_m2": 2.05, "asymmetry": 0.09, "Vzz_axis": "at 87° to its shortest bond (to Ca)", "isotope": "27Al", "quadrupole_coupling_size_MHz": 7.26, "highest_NQR_line_MHz": 2.18}, "O": {"Vzz_1e21_V_per_m2": -1.0, "asymmetry": 0.15, "isotope": "17O", "quadrupole_coupling_size_MHz": 0.619, "highest_NQR_line_MHz": 0.185}}}, "structure": {"cell": {"a": 11.806, "b": 7.141, "c": 7.235, "beta": 127.85}, "sites": [["Ca", "4i", 0.2469, 0, 0.2984], ["Ca", "8j", 0.029, 0.2384, 0.793], ["Al", "4i", 0.2489, 0, 0.7449], ["O", "2a", 0, 0, 0]], "relaxed_in": "r²SCAN", "starting_structure": "a calculated one from the Alexandria database"}, "ground_state": {"method": "r²SCAN", "program": "dft", "energy_above_hull_meV_per_atom": 51, "magnetic_order": "antiferromagnetic"}, "notes_on_the_results": {"notes": ["By Löwdin's projections, Al's p orbital along the axis of Vzz holds 0.85 electrons, and the two across it 1.03 each on average. These counts move charge from anions to cations, so they compare only between sites with like neighbours, and to about 0.03 electron. In our tests an imbalance of under 0.2 electron followed the gradient poorly.", "At Ca1, Ca2 and O, a coarser mesh of k-points may change the gradient by up to a quarter, or by 0.04 × 10²¹ V/m² where it is small.", "The remaining notes are on the crystal's structure and ground state.", "Each spin is spread over several atoms or lies between them. The spin density's absolute value adds up to 1.40 μB per formula unit, and the moments within atomic spheres, without their signs, to 0.28. The state that counts as parallel spins has a net moment of 1.02 μB per formula unit. DFT often gives a metal weak moments that the real one lacks, so this one's may not be real."]}, "run_times": {"this_property": ["r²SCAN single point with electric field gradients (18 atoms, 405 k-points, spin-polarised): 97 s on 16 vCPUs (Intel Xeon).", "r²SCAN single point with electric field gradients (18 atoms, 196 k-points, spin-polarised): 2.7 min on 4 vCPUs (Intel Xeon).", "r²SCAN single point (18 atoms, 196 k-points, spin-polarised): 3.5 min on 4 vCPUs (Intel Xeon).", "Together these used 50 vCPU-minutes."]}}